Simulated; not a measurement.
{"material": "amorphous Si₆₇Al₃₃ oxynitride with 37% N", "nominal_atomic_percent": {"Al": 12.95, "N": 22.48, "O": 38.28, "Si": 26.29}, "how_its_cells_were_made": "The learned potential PET-MAD-S 1.6 cooled 6 melts of about 102 atoms (starting temperature 3800 to 4400 K) at 85 to 96 K/ps, with its pressure corrected to DFT's, to 45% of their starting temperature, and then to 300 K in a few ps. VASP, in r²SCAN+rVV10 without spin, then relaxed each glass's atoms and volume at 0 K. Springs kept the hot anions from pairing. So fast a quench leaves more disorder than a real glass has, and the composition may really crystallise or unmix.", "cell": "Number 3 of 6. One cell's values scatter about the glass's.", "atoms_in_the_cell": {"Al": 13, "N": 23, "O": 39, "Si": 27}, "structure": {"method": "A learned potential's quench, last relaxed in r²SCAN+rVV10 by our DFT code.", "cubic_cell_side_angstrom": 10.599, "positions_angstrom": {"Al": [[1.61, 9.21, 1.71], [6.88, 8.48, 10.36], [5.19, 5.29, 6.86], [8.14, 8.47, 4.69], [1.82, 4.83, 10.33], [4.91, 7.49, 8.89], [3.85, 6.23, 4.77], [1.7, 7.91, 4.16], [3.54, 3.8, 2.75], [9.38, 6.87, 10.01], [6.76, 3.98, 2.11], [5.37, 6.18, 1.3], [5.89, 0.08, 4.5]], "N": [[6.75, 4.14, 4.0], [8.13, 2.73, 2.32], [5.21, 3.44, 6.54], [5.91, 9.08, 8.73], [7.99, 6.81, 3.86], [5.85, 1.22, 8.77], [1.93, 10.16, 7.79], [6.02, 6.35, 8.03], [7.74, 5.24, 6.26], [8.6, 8.52, 9.81], [7.64, 8.16, 6.52], [3.06, 7.82, 8.72], [1.31, 9.73, 10.55], [8.9, 6.21, 8.41], [6.23, 10.06, 0.56], [6.48, 1.79, 4.58], [9.99, 3.9, 7.42], [9.05, 2.85, 5.35], [10.59, 1.66, 1.01], [9.49, 6.55, 1.18], [4.94, 4.3, 1.45], [1.74, 3.44, 2.89], [4.63, 10.26, 3.16]], "O": [[2.84, 5.22, 8.97], [2.38, 0.98, 2.05], [4.6, 1.72, 0.95], [8.52, 0.14, 1.76], [8.07, 1.85, 10.31], [4.25, 2.28, 3.43], [7.04, 9.6, 3.62], [3.5, 1.78, 7.65], [0.2, 5.29, 9.72], [3.52, 8.02, 4.3], [5.85, 10.13, 6.14], [3.77, 10.27, 9.79], [0.23, 10.54, 5.79], [2.71, 3.45, 0.36], [5.6, 6.21, 5.25], [7.68, 2.75, 7.81], [7.09, 5.65, 1.58], [4.84, 3.44, 9.33], [2.16, 6.02, 4.1], [1.52, 1.68, 9.34], [0.84, 7.73, 2.54], [3.22, 8.62, 1.65], [0.99, 4.11, 5.36], [5.12, 7.23, 2.66], [9.91, 0.39, 9.32], [1.27, 8.18, 5.81], [4.16, 4.45, 4.29], [3.51, 6.05, 6.6], [10.21, 8.88, 7.72], [0.14, 1.3, 3.59], [7.98, 10.56, 8.0], [10.5, 5.36, 3.22], [9.51, 9.33, 4.05], [1.11, 1.99, 6.71], [0.96, 6.2, 7.44], [7.5, 8.2, 1.59], [1.65, 5.79, 1.16], [1.45, 9.71, 3.52], [5.55, 7.22, 10.54]], "Si": [[1.19, 4.68, 3.9], [4.21, 8.58, 2.89], [2.51, 6.39, 7.9], [0.35, 6.3, 1.94], [0.07, 3.06, 6.12], [1.07, 1.96, 2.38], [0.11, 10.38, 4.2], [4.9, 2.48, 7.97], [4.0, 1.02, 2.36], [2.0, 1.27, 7.84], [0.6, 0.7, 10.27], [9.24, 9.61, 8.77], [8.43, 3.74, 6.75], [5.36, 3.16, 4.8], [4.29, 3.2, 0.23], [7.09, 5.67, 4.74], [0.82, 9.38, 6.76], [7.52, 1.5, 8.81], [2.5, 9.37, 9.25], [8.15, 6.79, 2.17], [7.21, 9.81, 1.93], [6.73, 9.41, 7.26], [7.59, 6.59, 7.4], [8.83, 1.64, 1.18], [5.36, 10.45, 9.72], [10.34, 5.37, 8.14], [7.86, 2.67, 4.08]]}}, "density": {"method": "The volume that VASP's r²SCAN+rVV10 gave after the learned potential's quench.", "known_error": "It was 4% from the measured density (root mean square) in 45 oxide glasses and dense films.", "g_per_cm3": 2.87}, "thermal_conductivity": {"method": "Calculated by the harmonic theory of Allen and Feldman, in r²SCAN+rVV10 without spin, by our plane-wave PAW DFT code. That relaxed the cell's atoms again at its volume, to 0.003 eV/Å, and found its force constants by perturbation theory, at 500 eV and Γ. They were interpolated to 4×4×4 wavevectors, with the long-ranged forces of the Born charges. A mode's diffusivity sums its couplings to the others by the heat flux, and we gave that sum's delta function a Gaussian's standard deviation of 1.6 meV, which is four spacings of the lower half of the modes. The modes have Bose–Einstein statistics, and the structure is frozen at every temperature. Anharmonicity, the long free paths of sound waves, any electrons' heat and a film's interfaces are left out.", "known_error": "It usually reads low, and it failed its check on films. For about 55 bulk oxide glasses at room temperature, it gave a median 0.8 of the measured value, and 0.65 to 1.1 for eight in ten. About a quarter of those were measured as diffusivities, which we multiplied by our own heat capacities. For 19 oxide and nitride films the median was 0.8 too, but that range was 0.5 to 1.6, and it predicted the changes between one laboratory's films no better than assuming none. In–Zn and In–Ga–Zn oxides read 0.45 to 0.75, and no oxide of Hf or Zr could be checked. Other temperatures are nearly unchecked, and the cold values can be much lower still, as Si₃N₄'s was at 100 K.", "at_300_k_w_per_m_k": 1.27, "along_x_y_and_z_at_300_k_w_per_m_k": [1.22, 1.21, 1.36], "by_temperature_w_per_m_k": {"100 K": 0.494, "150 K": 0.775, "200 K": 0.988, "250 K": 1.15, "300 K": 1.27, "400 K": 1.43, "500 K": 1.52, "600 K": 1.59}}, "dielectric_response": {"method": "Perturbation theory in r²SCAN+rVV10 by our DFT code, on a shifted 2×2×2 mesh, with the ions' part from the harmonic modes at Γ. One soft mode can dominate that part in a cell.", "known_error": "These weren't themselves checked against measurements. In 356 oxide cells both constants were a median 2% above those of a method in VASP, whose static constant erred by about 25% against measured oxides. That one was 1.6 to 1.8 times too high for five of nine films with much La or Zr, and only 0.4 to 0.6 of the four highest measured constants, those of Nb₂O₅, SrTa₂O₆, LaLuO₃ and a bismuth borate.", "electronic_dielectric_constant": 3.08, "static_dielectric_constant": 6.86, "mean_born_charges_e": {"Al": 2.73, "N": -2.2, "O": -1.88, "Si": 3.28}}, "run_times": ["r²SCAN+rVV10 relaxation, perturbation theory with a field and Allen–Feldman sums in our DFT code (102 atoms): 388 s on 16 vCPUs (AMD EPYC)."]}